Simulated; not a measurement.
{"formula": "PtAuSn2", "space_group": "Pmmn", "property": "optical response and colour of a metal", "method": {"name": "r²SCAN", "program": "dft", "known_error": "In our tests on 21 metals, its reflectance near 633 nm missed the measured one by 4 percentage points in the median, but by 19 to 28 in copper, TiN and AuAl₂, and in an earlier test by 38 in VN."}, "notes": ["The spectrum is that of independent particles, without local fields or spin–orbit coupling. The free electrons' damping isn't calculated, but taken as 0.1 eV. The transitions between bands are smeared by 0.1 eV, and their lifetimes, which would smooth peaks and dips, are left out.", "A reflectance is a flat surface's at normal incidence, and the colour is that of its mirror reflection in daylight. They and ε are means over polarisations. The film is free-standing and has that mean ε, and the sunlight is AM1.5G. The sphere is far smaller than the wavelength, and a value for a range is a mean over photon energy.", "r²SCAN puts the filled d bands of Au too high, so any transitions from them begin too low, in a true metal by some tenths of an eV.", "The lowest plasmon is taken as the first energy at which ε₁ rises through zero with an ε₂ under 2, or under 5 if that zero is sharp. The strongest peak of energy loss can lie far higher. Over 8 eV ε₁ often grazes zero, so the plasmon can be many eV wide, and another zero could have counted. Its energy hasn't been tested against measurement."], "caution": "The crystal's structure or ground state is in some doubt; see the notes after the results.", "values": {"unscreened_plasma_energy_of_free_electrons_eV": 5.29, "least_unscreened_plasma_energy_over_polarisations_eV": 4.21, "polarisation_of_plasmon_and_onset": "along a", "lowest_plasmon_eV": 11.5, "interband_onset_eV": null, "reflectance_percent": {"450 nm": 55, "550 nm": 60, "633 nm": 61, "650 nm": 62}, "permittivity_at_633_nm": {"ε1": -5.5, "ε2": 23}, "interband_ε2": {"0.5 eV": 59, "0.75 eV": 45, "1 eV": 29, "1.25 eV": 27, "1.5 eV": 27, "2 eV": 23, "3 eV": 15, "5 eV": 6.5}, "plasmonic_quality_−ε1/ε2_at_633_nm": 0.24, "colour_CIELAB": {"L*": 82, "a*": 1, "b*": 4, "C*": 4}, "sunlight_absorbed_by_an_opaque_piece_percent": 36, "daylight_through_a_10_nm_film_percent": 22, "width_of_hyperbolic_range_eV": 0.0, "absorption_of_a_small_sphere_in_water_um2_per_um3": {"400 to 700 nm": 15, "700 to 1350 nm": 4.9}, "mean_interband_ε2_from_800_to_2500_nm": 35}, "structure": {"origin_choice": 2, "cell": {"a": 3.821, "b": 4.926, "c": 9.325}, "sites": [["Pt", "2a", 0.25, 0.25, 0.1647], ["Au", "2b", 0.25, 0.75, 0.3402], ["Sn", "2b", 0.25, 0.75, 0.0415], ["Sn", "2b", 0.25, 0.75, 0.627]], "relaxed_in": "r²SCAN", "starting_structure": "a calculated one from the Alexandria database"}, "ground_state": {"method": "r²SCAN", "program": "dft", "energy_above_hull_meV_per_atom": 62, "magnetic_order": "none"}, "notes_on_the_results": {"notes": ["The free electrons' plasma energy is 5.29 eV (6.0 along a, 5.5 along b and 4.2 along c). The plasmon is given for light polarised along a, where the crystal conducts best. That polarisation's ε₁ first rises through zero at 10.42 eV, but with an ε₂ of 2.2 that is too damped to count as a plasmon. With such a loss a zero counts only if its width is under a fifth of its energy, and this one's width is more than that energy. The lowest zero that is sharp, or has little loss, is the plasmon at 11.50 eV.", "For light polarised along a, the ε₂ of the transitions between bands is already over 1 at 0.3 eV, the lowest energy that is looked at, so no onset is given. A clear window, in which it stays under 1 just above the plasmon, is looked for only where the plasmon lies under 5 eV.", "The absorption of a small sphere of it in water has no strong, clear peak between 0.5 and 5 eV, but rises to 81 μm² per μm³ by 5 eV. The sphere's plasmon needs ε₁ near −3.5 and a small ε₂.", "From 1.33 eV to 1.85 eV, ε₁ is negative for one polarisation and positive for another. But to count as hyperbolic it has to be larger in size than ε₂ in both, and no such range is 0.05 eV wide. Within that stretch it comes nearest at 1.56 eV, where ε is −5.5 + 25i along a, 3.5 + 27i along b and −7.4 + 35i along c.", "The remaining notes are on the crystal's structure and ground state.", "Another structure of this formula, one built by analogy with a form of PdAuSn₂, in space group P-3m1, lies 49 meV per atom below the crystal."]}, "run_times": {"this_property": ["r²SCAN single point with independent-particle optics (8 atoms, 360 k-points, 180-point k-mesh for the optics, 128 bands, k·p interpolation between the k-points): 91 s on 4 vCPUs (Intel Xeon)."]}}